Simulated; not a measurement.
{"formula": "V5W2Mo5", "space_group": "C2/m", "property": "plasma frequency and Fermi velocity", "method": {"name": "r²SCAN", "program": "The DFT code and BoltzTraP2 26.3.1", "known_error": "In our tests on 28 metals, its plasma frequencies missed the measured ones by 13% in the median and were mostly too high, most of all in the magnets Fe and FeSn, at 1.7 and 2.6 times the measured."}, "notes": ["BoltzTraP2 interpolated the bands from 2248 irreducible k-points. The sums over the Fermi surface are at 300 K, without spin–orbit coupling. The plasma frequency is Drude's, unscreened. All electrons are taken to have one mean free path λ, which isn't calculated. Correlations that make electrons heavier are left out."], "structure": {"cell": {"a": 9.239, "b": 4.351, "c": 9.262, "beta": 109.53}, "sites": [["V", "2a", 0, 0, 0], ["V", "4i", 0.1659, 0, 0.5017], ["V", "4i", 0.2512, 0, 0.2542], ["W", "4i", 0.0804, 0, 0.7489], ["Mo", "2d", 0, 0.5, 0.5], ["Mo", "4i", 0.3326, 0, -0.0001], ["Mo", "4i", 0.4124, 0, 0.7477]], "relaxed_in": "r²SCAN", "starting_structure": "a calculated one from the Alexandria database"}, "values": {"plasma_frequency_eV": 5.67, "rms_fermi_velocity_1e5_m_per_s": 5.55, "resistivity_times_mean_free_path_1e-16_ohm_m2": 9.07, "lowest_plasma_frequency_eV": 5.26, "highest_plasma_frequency_eV": 5.99, "resistivity_times_mean_free_path_along_best_axis_1e-16_ohm_m2": 8.22, "resistivity_times_mean_free_path_along_worst_axis_1e-16_ohm_m2": 10.2}, "ground_state": {"method": "r²SCAN", "program": "dft", "energy_above_hull_meV_per_atom": 15, "magnetic_order": "none"}, "notes_on_the_results": {"notes": ["The plasma frequency is 5.99 eV along b, 5.74 at 8° from [101] and 5.26 at 7° from [10−1], with a root mean square of 5.67. On their own k-mesh, these sums have 0.58 states per eV and atom at the Fermi level.", "The resistivity times λ is 8.22 × 10⁻¹⁶ Ω m² along b, 8.99 at 10° from [101] and 10.2 at 9° from [10−1], with a harmonic mean of 9.07."]}, "run_times": {"this_property": ["r²SCAN single point with band energies, 9 runs (12 atoms, 288 k-points): from 13 s (bands at 134 k-points) to 32 s (bands at 907 k-points) on 16 vCPUs (AMD EPYC), summing to 3.7 min.", "BoltzTraP2, band interpolation and Boltzmann transport, 4 runs (12 atoms): from 5 s (9 bands, 134 irreducible k-points) to 32 s (10 bands, 2,248 irreducible k-points) on 4 vCPUs (AMD EPYC), summing to 55 s.", "Together these used 62 vCPU-minutes."]}}